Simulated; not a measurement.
{"formula": "Cd12Ge17B8O58", "space_group": "P-4", "property": "the band gap in LAK, TASK, mTASK or HLE17, semilocal stand-ins for a hybrid", "method": {"name": "a meta-GGA made for gaps, starting from the crystal as relaxed in r²SCAN", "program": "VASP 6.6.1", "settings": {"functional": "LAK"}, "run_in": "LAK", "in_general": "Each meta-GGA is self-consistent on the ground state's structure and magnetic order, without spin–orbit coupling. Against measured gaps, our mean signed errors for s–p semiconductors and for insulators over 4.5 eV were: TASK +0.1 and −0.5 eV, mTASK +0.4 and +0.5, LAK −0.2 and −2.4, HLE17 −0.3 and −1.7, and r²SCAN −0.6 and −2.5. All were low for oxides with empty d shells, and TASK averaged −0.7 in oxides and fluorides. VASP gives the levels, and our own scripts find the band edges. Any check in GPAW calls Libxc through a wrapper of our own for LAK and HLE17, and makes some of its PAW files afresh."}, "structure": {"cell": {"a": 14.967, "c": 4.707}, "sites": [["Cd", "4h", 0.0108, 0.3244, 0.4862], ["Cd", "4h", 0.1067, 0.8536, 0.4889], ["Cd", "4h", 0.2459, 0.6387, 0.4981], ["Ge", "1a", 0, 0, 0], ["Ge", "4h", 0.1042, 0.514, 0.9999], ["Ge", "4h", 0.1916, 0.2832, 0.0001], ["Ge", "4h", 0.2166, 0.4228, 0.4982], ["Ge", "4h", 0.3553, 0.463, 0.9926], ["B", "4h", 0.0272, 0.185, 0.9605], ["B", "4h", 0.1185, 0.708, 0.9735], ["O", "2g", 0, 0.5, 0.1769], ["O", "4h", 0.0219, 0.0952, 0.7983], ["O", "4h", 0.0343, 0.1784, 0.2562], ["O", "4h", 0.0506, 0.7666, 0.848], ["O", "4h", 0.1019, 0.6183, 0.8302], ["O", "4h", 0.1066, 0.2278, 0.8145], ["O", "4h", 0.1128, 0.433, 0.731], ["O", "4h", 0.1216, 0.7068, 0.273], ["O", "4h", 0.1429, 0.3493, 0.2668], ["O", "4h", 0.1859, 0.52, 0.2682], ["O", "4h", 0.2053, 0.7382, 0.835], ["O", "4h", 0.2568, 0.3291, 0.7271], ["O", "4h", 0.2813, 0.5033, 0.7277], ["O", "4h", 0.3127, 0.3943, 0.2622], ["O", "4h", 0.3993, 0.5585, 0.1639]], "relaxed_in": "r²SCAN", "starting_structure": "a measured one from the Crystallography Open Database"}, "values": {"band_gap_in_LAK_in_eV": 2.84, "excess_of_the_least_direct_gap_over_the_band_gap_in_LAK_in_eV": 0.19}, "notes_on_the_results": {"notes": ["Band gap in LAK, by VASP, on the structure that r²SCAN gave: 2.84 eV, indirect, from R to Γ. The least direct gap is 3.03 eV, at Γ.", "Band gap in r²SCAN itself, by our DFT code in the ground state: 2.70 eV, indirect, from R to Γ."]}, "run_times": {"this_calculation": ["VASP, LAK ground state and band-edge search (95 atoms, 12 k-points): 4.4 h on 60 vCPUs (AMD EPYC)."]}}